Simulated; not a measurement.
{"film": "amorphous InGaZnO₄ of low density (4.75 g/cm³)", "defect": "an oxygen vacancy", "method": "Plane-wave PAW DFT in VASP 6.6.1, with the potentials In_d, Ga_d_GW, Zn, O and H, at 450 eV, in a periodic amorphous cell of about 72 metal atoms, made self-consistent at the one k-point (¼, ¼, ¼). Each run begins with a rough one in PBEsol, which in a charged cell gives a BRMIX warning, as it starts from neutral atoms. Every run is a single point at a structure that r²SCAN relaxed in our DFT code, in a cell that a learned potential had quenched. A defect's structure is a minimum from a search about one site. It needn't be the lowest there, nor its charge the stable one. The cell has one defect for about 100 O, and a uniform background cancels any charge. Its O are matched to the perfect film's by the least movement, which also names any vacant site, and a distance from the defect is from the nearest of that site and its H. The O K edge is the absorption of X-rays by one O's 1s electron, in the dipole approximation, as the mean of three polarisations. The cell is made self-consistent, without spin, with a whole 1s electron or half of one taken from that O and from the cell, in the meta-GGA r²SCAN or LAK. With that density held, the empty levels are found at four special k-points. A line's energy is its level, plus the cost in total energy of the whole hole in the same functional, plus one constant for each method, which puts crystalline ZnO's highest peak at 537.6 eV, the median of seven published spectra, which span 1.1 eV. Lines are Gaussians, 1 eV wide at half height, and there are no vibrations or excitations of a second electron. Everything is for 528 to 548 eV. The edge is where the cross-section first reaches 0.25 Mb, the mean energy is weighted by it, and a peak is a maximum that stands out by 3% of the highest. An initial-state shift is the depth of r²SCAN's 1s level with no hole, less the mean in the perfect cell. For that, the levels of the half of the atoms that lie furthest from the defect are aligned with the perfect cell's. The O is the hydroxyl's, or at a vacancy the one within 4 Å whose level the vacancy changes most, up or down. It's compared with the O at the same site of the perfect film. A film's spectrum would be the mean over all its O. In, Ga and Zn count as bonded to O within 2.65, 2.35 and 2.5 Å, and to H within 2.45, 2.2 and 2.25, and H to O within 1.3.", "film's_making": "The film is modelled by 8 cubic, periodic and stoichiometric cells of 168 atoms, with no surface and no hydrogen of their own. A learned potential cooled each from a melt, at 10 K/ps from 1,900 to 700 K, in a swollen box that it then released, which left it less dense, with wider voids. r²SCAN relaxed the cells to zero pressure, though a cube keeps a shear stress of about 1 GPa, and aged them: it put a vacancy (neutral, and +2) or a proton at each O, or a hydride beside each metal atom, relaxed, undid that and relaxed again, and kept any form that was over 0.04 eV lower with no O–O or metal–metal bond. A wider search can still find lower ones. A sputtered or ALD film isn't made so, and its structure may differ.", "known_errors": "At three sites in r²SCAN with a whole hole, a 3×3×3 mesh in place of the four k-points changed the cross-section by 1% on average, and moved the edge and peaks by at most 0.1 eV, though a faint peak can come or go. No larger cell was tried, and no second code has repeated a spectrum.", "lab_check": "Six measured peaks of crystalline β-Ga₂O₃, In₂O₃ and Mg(OH)₂ were compared with our nearest ones. On the scale that we had fixed beforehand, from the highest peaks of ZnO and MgO, r²SCAN's with a whole hole were 1.0 eV off on average, or 30% of the peaks' spacing, which misses our bar of 15%. That matched different peaks of MgO, so after seeing the spectra we set the scale here on ZnO alone. On it the miss is 0.5 eV (15%) with a whole hole in either functional, which is no fresh test. Half a hole does as well on the oxides, but gives no separate first peak in the hydroxide. The heights weren't checked, and we found no measured spectrum of a film like these or of a defect.", "series": "O K edges: oxygen vacancies in amorphous InGaZnO₄ of low density (4.75 g/cm³)", "cell": {"name": "cell 7, site 124", "atoms_with_no_defect": "In24 Ga24 Zn24 O96", "side_Å": 13.74, "film's_density_g/cm³": 4.75}, "charge": "0", "metals_about_the_vacant_site_in_the_perfect_film": "In3Ga", "atoms_within_4_Å_of_the_defect_or_described_below,_by_their_numbers_in_this_cell,_xyz_in_Å": "the vacant site: 0.00 0.00 0.00; O 115: -1.71 -0.13 -0.55; In 0: -1.00 0.68 1.62; Ga 40: -0.58 -1.22 -1.52; In 12: 1.55 -0.50 1.55; In 1: 1.57 1.42 -1.37; O 94: 0.87 -0.38 -2.41; O 143: 2.66 -0.12 -0.31; O 77: 0.05 -2.71 -0.67; O 90: -0.11 2.62 -1.07; O 125: -2.07 -1.48 1.98; O 72: 2.05 2.59 0.38; O 159: -0.65 2.96 1.65; Zn 71: -0.64 -2.87 1.86; O 136: 1.33 -2.67 1.84; Zn 49: 2.62 -1.25 -2.08; In 14: -3.37 -1.35 0.28; Ga 37: 0.48 3.62 0.40; O 138: -1.59 -1.56 -3.03; Zn 64: -3.31 1.22 -1.36; O 109: -0.68 0.50 3.82; O 155: -2.68 1.63 2.43", "O": "atom 109", "is": "the most changed O within 4 Å", "neighbours_(and_how_many_O_each_metal_has)": "Zn at 1.82 Å (3 O), In at 2.10 Å (5 O), In at 2.23 Å (5 O)", "from_the_defect_Å": 3.91, "in_the_perfect_film": "Zn at 1.82 Å (3 O), In at 2.07 Å (6 O), In at 2.12 Å (5 O)", "moved_from_there_Å": 1.33, "initial-state_shift_in_r²SCAN_eV": -0.66, "of_which_the_change_from_the_perfect_film_eV": -0.31, "absorption_in_the_perfect_film": {"cross-section_in_Mb_at_every_0.5_eV_from_528_eV": {"r²SCAN, whole hole": "0.00 0.00 0.00 0.00 0.02 0.08 0.21 0.45 0.67 0.79 0.84 0.83 0.77 0.58 0.48 0.50 0.55 0.62 0.60 0.51 0.53 0.57 0.57 0.55 0.58 0.60 0.60 0.61 0.61 0.57 0.51 0.48 0.42 0.40 0.41 0.39 0.35 0.35 0.35 0.35 0.36", "r²SCAN, half a hole": "0.00 0.00 0.00 0.01 0.04 0.12 0.27 0.46 0.58 0.73 0.88 0.97 0.88 0.69 0.62 0.63 0.68 0.71 0.62 0.59 0.63 0.66 0.66 0.66 0.66 0.69 0.72 0.76 0.75 0.66 0.60 0.55 0.52 0.50 0.47 0.44 0.43 0.43 0.42 0.42 0.44", "LAK, whole hole": "0.00 0.00 0.00 0.00 0.03 0.10 0.29 0.55 0.70 0.74 0.74 0.76 0.68 0.54 0.51 0.54 0.55 0.58 0.54 0.50 0.52 0.55 0.54 0.53 0.56 0.59 0.59 0.59 0.58 0.56 0.50 0.46 0.41 0.40 0.40 0.37 0.34 0.34 0.33 0.33 0.36"}, "peaks_in_eV_(and_Mb)": {"r²SCAN, whole hole": "533.1 (0.84), 536.7 (0.63), 538.7 (0.58), 541.7 (0.62)", "r²SCAN, half a hole": "533.5 (0.97), 536.3 (0.72), 541.7 (0.77)", "LAK, whole hole": "533.4 (0.76), 536.5 (0.58), 540.7 (0.59)"}, "edge_eV": {"r²SCAN, whole hole": 531.1, "r²SCAN, half a hole": 530.94, "LAK, whole hole": 530.91}, "mean_energy_eV": {"r²SCAN, whole hole": 538.62, "r²SCAN, half a hole": 538.79, "LAK, whole hole": 538.55}}, "absorption_with_the_defect": {"cross-section_in_Mb_at_every_0.5_eV_from_528_eV": {"r²SCAN, whole hole": "0.00 0.00 0.00 0.01 0.06 0.19 0.38 0.49 0.59 0.70 0.74 0.72 0.68 0.64 0.58 0.61 0.69 0.70 0.67 0.61 0.59 0.61 0.58 0.54 0.52 0.46 0.37 0.34 0.37 0.43 0.44 0.41 0.41 0.42 0.44 0.46 0.45 0.46 0.48 0.44 0.38", "r²SCAN, half a hole": "0.00 0.00 0.01 0.06 0.14 0.28 0.39 0.45 0.57 0.69 0.80 0.82 0.78 0.70 0.69 0.76 0.80 0.81 0.79 0.74 0.76 0.76 0.72 0.71 0.65 0.52 0.42 0.42 0.48 0.51 0.48 0.45 0.47 0.50 0.51 0.51 0.52 0.55 0.54 0.48 0.43", "LAK, whole hole": "0.00 0.00 0.00 0.03 0.11 0.26 0.42 0.50 0.62 0.71 0.72 0.67 0.63 0.59 0.59 0.63 0.65 0.64 0.61 0.56 0.57 0.60 0.56 0.54 0.51 0.42 0.35 0.34 0.37 0.41 0.42 0.40 0.39 0.41 0.44 0.45 0.44 0.46 0.46 0.41 0.36"}, "peaks_in_eV_(and_Mb)": {"r²SCAN, whole hole": "533.1 (0.74), 536.4 (0.70), 538.5 (0.61), 542.9 (0.44), 547.0 (0.48)", "r²SCAN, half a hole": "533.3 (0.83), 536.5 (0.81), 538.3 (0.77), 542.4 (0.51), 546.7 (0.55)", "LAK, whole hole": "532.8 (0.73), 536.1 (0.65), 538.4 (0.60), 542.8 (0.43), 546.8 (0.47)"}, "edge_eV": {"r²SCAN, whole hole": 530.65, "r²SCAN, half a hole": 530.39, "LAK, whole hole": 530.47}, "mean_energy_eV": {"r²SCAN, whole hole": 538.54, "r²SCAN, half a hole": 538.6, "LAK, whole hole": 538.45}}, "change_from_the_perfect_film_eV": {"edge": {"r²SCAN, whole hole": -0.45, "r²SCAN, half a hole": -0.55, "LAK, whole hole": -0.45}, "mean energy": {"r²SCAN, whole hole": -0.09, "r²SCAN, half a hole": -0.19, "LAK, whole hole": -0.1}}, "run_times": ["r²SCAN ground state, with core levels and field gradients, in VASP, 2 runs (167 to 168 atoms): 711 to 931 s each on 16 vCPUs (AMD EPYC).", "r²SCAN single point with a core hole, and its absorption at that density, in VASP, 2 runs (167 to 168 atoms): 2,153 to 2,762 s each on 16 vCPUs (AMD EPYC, Intel Xeon).", "r²SCAN single point with half a core hole, and its absorption at that density, in VASP, 2 runs (167 to 168 atoms): 2,419 to 2,724 s each on 16 vCPUs (Intel Xeon).", "LAK single point with a core hole, and its absorption at that density, in VASP, 2 runs (167 to 168 atoms): 2,798 to 3,164 s each on 16 vCPUs (Intel Xeon).", "LAK ground state, with core levels and field gradients, in VASP, 2 runs (167 to 168 atoms): 1,089 to 1,372 s each on 16 vCPUs (AMD EPYC)."]}